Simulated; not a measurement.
{"reaction": "[VO₂F(OH)]⁻ + H₂O + H⁺ + e⁻ ⇌ [VOF(OH)₂(H₂O)]⁻", "what": "Reduction of V(V) with 1 × fluoride, at a net charge of −1, to V(IV), with a proton for each electron", "ligand": {"name": "fluoride", "as_a_neutral_molecule": "HF", "SMILES_without_its_movable_protons,_and_with_its_donors_numbered": "[F-:1]"}, "about": "An equilibrium in water at 25 °C and infinite dilution, of the sort that decides what wet etches, cleans and polishes dissolve and keep in solution. A complex here has one central atom, and is given in its lowest form found, with whatever number of bound waters that has. Ions and ligands are crossed to fill series, so many of these species would really precipitate, polymerise or react further, or form too slowly to be seen, and none of that is considered.", "series": ["Reduction of M(V) with 1 × fluoride, at a net charge of −1, to M(IV), with a proton for each electron", "Reduction of V(V) with 1 × L, at a net charge of −1, to V(IV), with a proton for each electron", "Reduction of V(V) with n × fluoride, at a net charge of −1, to V(IV), with a proton for each electron", "Reduction of V(V) with 1 × fluoride, at a net charge of q, to V(IV), with a proton for each electron"], "method": {"solvent": "There are two models of the water, both inside a continuum. The fuller one gives each solute 12 explicit outer waters, beyond any that are bound to its centre. The other has no outer waters. The continuum has no hydrogen bonds, and hydrates small or highly charged ions too weakly, so without outer waters a reaction that neutralises charge is often too favourable by many powers of ten.", "structures": "The learned potential OrbMol-v2, with a cheap continuum and corrections from DFT, searched the number of bound waters, the donors, the protons' places, the shape and the conformation. The lowest forms were then relaxed in B3LYP-D4 by PySCF, in C-PCM water with SMD's radii, with def2-SVP on H to F, def2-TZVP on heavier atoms (less the main groups' f functions), and diffuse functions on N, chalcogens and halogens. They were ranked by their free energy in ωB97M-V, the main method, less 8 kJ/mol for each bound water, which is our estimate of its gain from outer waters. The lowest was given outer waters, as were any close second and any likely form with one or two more bound waters, which may last only among outer ones. The lowest of those was then taken, by that method and the potential's vibrations, or by DFT's own where those were in doubt. It's used in every method. The model with no outer waters uses the form from which that cluster was begun, which needn't be its own lowest. Except under its clusters, a species is described below as it is with no outer waters.", "outer_waters": "The learned potential searched about 250 arrangements of the outer waters on that form, and B3LYP-D4 relaxed the whole of the likeliest cluster in which the solute keeps its protons and ligands. Its vibrations are from one-sided differences of DFT's forces, less the potential's estimate of their anharmonic error. A solute X has the chemical potential of X(H₂O)₁₂, less that of (H₂O)₁₂ at a twelfth of the liquid's concentration. One minimum so stands for the liquid's many arrangements. Bound waters may come off as it relaxes, which leaves more than 12 outer ones, and those further ones are subtracted at water's own chemical potential. The solute's conformation isn't searched again among the waters, so it may keep an inner hydrogen bond that they would really open. A free ligand, or an ion with only water's ligands, usually has the mean of two or three independent searches. Any CCSD(T) value with outer waters is ωB97M-V's, plus what CCSD(T) changes in the reaction without them, in which each proton is for this counted as H₃O⁺ less H₂O. There is none if a species has another form among the waters.", "free_energies": "All methods share the terms for nuclear motion: a rigid rotor with B3LYP-D4's unscaled harmonic vibrations, from differences of its forces, with Grimme's free-rotor entropy for modes under about 100 cm⁻¹. Small imaginary wavenumbers, which waters' nearly free turns often give, count as real. The terms include the spin's multiplicity and the symmetry number, which for a complex and its clusters is that of its donors on the nearest ideal polyhedron, halved if it's chiral and its ligand isn't. A linear complex has the whole molecule's, if that is larger. Other forms, conformers and orbital degeneracy aren't counted. Solutes are at 1 mol/L, and water is the pure liquid.", "stand_ins": "So it searched again, with a closed-shell element standing in for the centre, for the forms and outer waters of [VO₂F(OH)]⁻, and for the forms and outer waters of [VOF(OH)₂(H₂O)]⁻. DFT relaxed both results with the real element, and the second was taken if it was clearly lower or a new form.", "energies": "Final energies are single points by PySCF, in the def2-TZVPD basis with density fitting, in SMD's continuum of water at 25 °C, with SMD18's radii for Br and I and at least 2 Å for each metal. Elements past Kr have def2's scalar-relativistic core potentials, and there is no other relativity, no spin–orbit coupling and no counterpoise correction. The second continuum is C-PCM, with 1.2 times the van der Waals radii (1.32 Å for H, and at least 2.4 Å for metals) and no surface tensions. The values in a vacuum are on the same structures. There most ions with two or more negative charges don't bind their last electrons, which only the basis holds in. Open shells are unrestricted. Several fillings of the centre's open shell were tried where its levels lie close.", "water": "With outer waters, a water molecule's chemical potential is the step from (H₂O)₁₂ to (H₂O)₁₃, by the means of about 16 searches of each. Without them, it's that of one molecule in the continuum, at 55.34 mol/L.", "electrons": "The electron is at the standard hydrogen electrode, with H₂ gas at 1 bar calculated in the same method.", "properties": "Charges, spins and Wiberg's bond orders are of ωB97M-V's orbitals in SMD, in intrinsic atomic orbitals that are built on the free atoms' Hartree–Fock orbitals. The frontier levels are that calculation's too, where the lowest empty one is often a diffuse state, and the dipole is about the centre of mass.", "tests": "Of 464 species that were searched again with twice the starts, 13 came out over 14 kJ/mol lower with outer waters, which is 2.5 powers of ten in a constant, and 13 as much higher. The largest fall was 25 kJ/mol. Of 925 searches of outer waters on ions that had several, 1 ended over 25 kJ/mol above their middle one, or the lower of two. Such a stray is left out, but wouldn't be noticed in a complex with a ligand, which nearly always has only one. In 189 reactions with no outer waters, ωB97M-V/def2-QZVPPD was 2.9 kJ/mol from the main method on average (4.2% of their free energies' mean size). In 189 reactions with no outer waters, ωB97M-V by Psi4 was 0.9 kJ/mol from the main method on average (1.3% of their free energies' mean size).", "runs": "The runs below include those on rival forms, whose warnings needn't apply to the forms that are used."}, "results": [{"model": "with 12 outer waters", "equation": "[VO₂F(OH)]⁻ + H₂O + H⁺ + e⁻ ⇌ [VOF(OH)₂(H₂O)]⁻", "known_error": "Against 76 potentials that were measured, or follow from measured constants, ωB97M-V's values with 12 outer waters were 0.20 V off on average (34% of their mean size), with a mean error of +0.12. The other methods' average misses were: PBE0-D3(BJ) 0.19, r²SCAN-D4 0.31, CCSD(T) 0.08 (on 12). Between like-charged cases that differ only in the ion or the ligand, the 104 changes were off by 35% of their measured mean size, and 96% of the 83 of 0.2 V or more had the right sign. Within one oxidation state, the 46 changes were off by 14% of their measured mean size, and 100% of the 35 of 0.2 V or more had the right sign. The check of ωB97M-V, whose marks were 0.3 V, 50% and 85%, was passed. For the 6 with this case's charges, the mean error was +0.17, with a standard deviation of 0.39. Too few have this ion or this ligand to give an error for those.", "scatter": "Independent searches of one solute's outer waters scatter by about 6 kJ/mol, which here is a standard deviation of about 0.08 in the value.", "standard potential against the hydrogen electrode, in V": {"ωB97M-V": 0.81, "PBE0-D3(BJ)": 0.57, "r²SCAN-D4": 0.12}, "agreement": "The 3 methods agree in sign, and span 0.69, or 85% of ωB97M-V's value. They share the structures and the model of the water, whose errors aren't in that spread."}, {"model": "with no outer waters", "equation": "[VO₂F(OH)]⁻ + H₂O + H⁺ + e⁻ ⇌ [VOF(OH)₂(H₂O)]⁻", "known_error": "Against 76 potentials that were measured, or follow from measured constants, ωB97M-V's values with no outer waters were 0.47 V off on average (83% of their mean size), with a mean error of +0.43. The other methods' average misses were: PBE0-D3(BJ) 0.36, r²SCAN-D4 0.27, LC-ωPBE-D3(BJ) 0.44, CCSD(T) 0.29 (on 12). Between like-charged cases that differ only in the ion or the ligand, the 104 changes were off by 29% of their measured mean size, and 99% of the 83 of 0.2 V or more had the right sign. Within one oxidation state, the 46 changes were off by 18% of their measured mean size, and 100% of the 35 of 0.2 V or more had the right sign. The check of ωB97M-V, whose marks were 0.3 V, 50% and 85%, was missed. For the 6 with this case's charges, the mean error was +0.29, with a standard deviation of 0.45. Too few have this ion or this ligand to give an error for those.", "standard potential against the hydrogen electrode, in V": {"ωB97M-V": 0.45, "PBE0-D3(BJ)": 0.24, "r²SCAN-D4": -0.22, "LC-ωPBE-D3(BJ)": 0.38}, "agreement": "The 4 methods differ in sign, and span 0.67, or 149% of ωB97M-V's value. They share the structures and the model of the water, whose errors aren't in that spread.", "in_another_continuum": {"ωB97M-V in C-PCM": 0.39}}], "change_per_unit_of_pH_V": -0.059, "free_energy's_parts_kJ_per_mol, with H₂ as the reductant": {"ωB97M-V energy in a vacuum": -71.8, "ωB97M-V SMD solvation": -25.4, "B3LYP-D4 nuclear motion, with spin and symmetry": 54.1, "total with no outer waters": -43.0, "ωB97M-V change to the model with outer waters": -34.7, "total with 12 outer waters": -77.7}, "species": [{"species": "[VO₂F(OH)]⁻", "spin": "singlet", "coordination_number": 4, "shape": "tetrahedral", "bonds_to_the_centre": [{"donor": "F", "B3LYP-D4_lengths_Å": [1.808], "ωB97M-V_bond_orders": [0.6]}, {"donor": "O", "B3LYP-D4_lengths_Å": [1.623, 1.625], "ωB97M-V_bond_orders": [1.72, 1.71]}, {"donor": "OH", "B3LYP-D4_lengths_Å": [1.813], "ωB97M-V_bond_orders": [0.8]}], "ωB97M-V_charges_e": {"V": 1.47, "F": -0.59, "O, on average": -0.72, "OH": -0.44}, "most_positive_proton": {"on": "O", "ωB97M-V_charge_e": 0.41, "B3LYP-D4_bond_length_Å": 0.972}, "ωB97M-V_levels_eV": {"highest filled": -10.399, "lowest empty": 0.685}, "ωB97M-V_dipole_D": 3.96, "ωB97M-V_SMD_solvation_energy_kJ_per_mol": -263.3, "B3LYP-D4_zero_point_energy_kJ_per_mol": 55.7, "symmetry_number": 1, "searched": {"relaxations by the learned potential": 528, "constitutions ranked by DFT": 22, "forms that DFT began to relax": 12}, "B3LYP-D4_harmonic_wavenumbers_cm⁻¹": "188 232 254 274 318 352 614 662 718 943 986 3773", "B3LYP-D4_atoms_Å": "V 0.000 0.000 0.000; F -0.636 -1.188 1.205; O 0.546 1.312 0.783; O -1.336 0.440 -1.144; O 1.200 -0.682 -0.857; H -1.877 1.212 -0.908", "its_clusters_with_outer_waters": [{"hydrogen_bonds_given_to_the_outer_waters": 1, "hydrogen_bonds_taken_from_them": 5, "ωB97M-V_charge_on_them_e": -0.16, "B3LYP-D4_bonds_to_the_centre_Å": {"F": [1.797], "O": [1.629, 1.63], "OH": [1.794]}, "ωB97M-V_chemical_potential_less_that_with_no_outer_waters_kJ_per_mol": 7.6}], "the_first_cluster's_B3LYP-D4_atoms_Å": "V 0.000 0.000 0.000; F 0.033 -0.828 1.594; O 0.298 1.589 0.194; O -1.625 -0.204 -0.733; O 1.114 -0.660 -0.990; H -2.264 0.576 -0.763; O -1.297 -0.169 -5.094; H -1.891 0.191 -5.770; H -0.855 0.625 -4.688; O -1.107 3.161 -1.734; H -0.514 2.751 -1.073; H -1.978 2.755 -1.526; O 2.328 0.898 -2.897; H 1.956 0.298 -2.208; H 2.796 0.312 -3.511; O -4.805 -0.758 2.122; H -4.277 -1.312 1.486; H -5.733 -0.935 1.903; O -2.660 -1.315 -3.027; H -2.177 -0.977 -2.238; H -2.178 -0.947 -3.811; O -0.012 1.939 -3.982; H 0.836 1.585 -3.624; H -0.449 2.372 -3.210; O -4.145 -3.345 -1.924; H -3.646 -2.687 -2.462; H -5.078 -3.173 -2.121; O -4.886 0.268 -2.696; H -4.135 -0.356 -2.862; H -5.564 -0.268 -2.258; O -3.369 1.756 -0.962; H -3.767 1.843 -0.061; H -4.029 1.298 -1.537; O -3.217 -2.192 0.457; H -2.619 -1.520 0.062; H -3.626 -2.635 -0.321; O -4.150 1.824 1.634; H -4.425 0.893 1.849; H -4.864 2.395 1.956; O -1.524 2.742 2.144; H -2.418 2.384 1.959; H -0.945 2.351 1.461"}, {"species": "[VOF(OH)₂(H₂O)]⁻", "spin": "doublet", "spins_tried": ["doublet"], "ωB97M-V_⟨S²⟩": 0.76, "coordination_number": 5, "shape": "distorted trigonal bipyramidal", "opposite_each_other": ["F and H₂O"], "bonds_to_the_centre": [{"donor": "F", "B3LYP-D4_lengths_Å": [1.897], "ωB97M-V_bond_orders": [0.5]}, {"donor": "O", "B3LYP-D4_lengths_Å": [1.626], "ωB97M-V_bond_orders": [1.8]}, {"donor": "OH", "B3LYP-D4_lengths_Å": [1.899, 1.899], "ωB97M-V_bond_orders": [0.62, 0.62]}, {"donor": "H₂O", "B3LYP-D4_lengths_Å": [2.149], "ωB97M-V_bond_orders": [0.26]}], "ωB97M-V_charges_e": {"V": 1.45, "F": -0.68, "O": -0.74, "OH, on average": -0.59, "H₂O": 0.15}, "ωB97M-V_spin_on_the_centre": 1.07, "most_positive_proton": {"on": "O", "ωB97M-V_charge_e": 0.432, "B3LYP-D4_bond_length_Å": 0.972}, "ωB97M-V_levels_eV": {"highest filled": -9.0, "lowest empty": 0.812}, "ωB97M-V_dipole_D": 6.68, "ωB97M-V_SMD_solvation_energy_kJ_per_mol": -319.5, "B3LYP-D4_zero_point_energy_kJ_per_mol": 145.7, "symmetry_number": 1, "searched": {"relaxations by the learned potential": 264, "constitutions ranked by DFT": 14, "forms that DFT began to relax": 12}, "other_forms": [{"form": "[VOF(OH)₂]⁻", "spin": "doublet", "shape": "tetrahedral", "donors": {"F": 1, "OH": 2, "O": 1}, "free_energy_above_it_with_no_outer_waters_kJ_per_mol": {"ωB97M-V": 15.8, "PBE0-D3(BJ)": 10.4, "r²SCAN-D4": 18.0, "LC-ωPBE-D3(BJ)": 11.4}}], "B3LYP-D4_harmonic_wavenumbers_cm⁻¹": "104 131 167 204 221 228 258 272 306 350 364 442 482 557 565 613 706 723 952 1567 3743 3790 3793 3816", "B3LYP-D4_atoms_Å": "V 0.000 0.000 0.000; F 1.024 1.416 0.737; O -1.387 0.738 -0.420; O 0.004 -0.862 1.692; O -0.557 -1.968 -0.660; O 1.296 -0.192 -1.375; H -0.537 -2.625 0.056; H 1.952 0.522 -1.361; H 0.025 -2.315 -1.356; H 0.367 -0.300 2.393", "forms_compared_with_outer_waters": {"about": "Each is from its own search, and as DFT left it. Their free energies are by ωB97M-V and B3LYP-D4's vibrations, since the learned potential's were in doubt here.", "forms": [{"form": "[VOF(OH)₂(H₂O)]⁻", "spin": "doublet", "shape": "square pyramidal", "donors": {"F": 1, "O": 1, "OH": 2, "H₂O": 1}, "free_energy_kJ_per_mol": 0}, {"form": "[VOF(OH)₂(H₂O)]⁻", "spin": "doublet", "shape": "trigonal bipyramidal", "donors": {"F": 1, "O": 1, "OH": 2, "H₂O": 1}, "free_energy_kJ_per_mol": 8}]}, "its_clusters_with_outer_waters": [{"hydrogen_bonds_given_to_the_outer_waters": 3, "hydrogen_bonds_taken_from_them": 5, "ωB97M-V_charge_on_them_e": -0.23, "B3LYP-D4_bonds_to_the_centre_Å": {"F": [1.912], "O": [1.609], "OH": [1.919, 1.945], "H₂O": [2.071]}, "ωB97M-V_chemical_potential_less_that_with_no_outer_waters_kJ_per_mol": -18.1}], "the_first_cluster's_B3LYP-D4_atoms_Å": "V 0.000 0.000 0.000; F -0.487 -1.825 0.297; O -0.889 0.553 -1.222; O 1.268 1.392 0.489; O 1.666 -0.833 -0.906; O -0.928 0.436 1.623; O 3.706 -1.384 2.540; H 1.002 1.897 1.271; H 2.537 -0.480 -0.610; H 1.766 -1.826 -0.978; H -1.528 -0.259 1.965; H 2.979 -1.105 3.153; H 3.741 -0.703 1.832; O -0.278 4.587 0.898; H -1.012 3.938 1.028; H 0.197 4.273 0.095; O 0.193 1.477 3.850; H 0.643 2.300 3.552; H -0.234 1.113 3.028; O 3.023 -3.738 1.480; H 3.318 -2.871 1.882; H 3.665 -4.406 1.764; O 2.146 -3.443 -1.087; H 2.508 -3.627 -0.185; H 1.339 -3.977 -1.146; O -2.558 -1.448 2.995; H -3.049 -0.932 3.652; H -1.821 -1.867 3.500; O -2.273 2.727 1.337; H -2.685 2.910 2.194; H -1.794 1.858 1.461; O 1.399 3.817 2.914; H 0.819 4.133 2.173; H 2.253 3.627 2.498; O 0.272 -3.858 1.846; H 1.252 -3.894 1.765; H 0.001 -3.130 1.240; O 3.686 0.432 0.435; H 4.367 1.038 0.110; H 2.841 0.967 0.536; O 1.733 -0.745 4.329; H 1.248 0.102 4.168; H 1.030 -1.433 4.303; O -0.329 -2.623 4.138; H -0.082 -3.162 3.333; H -0.447 -3.261 4.858; O 1.173 3.457 -1.225; H 2.061 3.842 -1.272; H 1.273 2.646 -0.653"}], "run_times": ["a search by a learned potential (OrbMol-v2, with a cheap continuum), with single points by B3LYP-D4 in C-PCM water in PySCF, 2 runs (3 to 12 atoms): 18 to 62 s each on 8 vCPUs (AMD EPYC, Intel Xeon).", "relaxation of the likeliest forms by B3LYP-D4 in C-PCM water, in PySCF, 5 runs (3 to 9 atoms): 17 to 161 s each on 4 vCPUs (AMD EPYC, Intel Xeon).", "a search by a learned potential (OrbMol-v2, with a cheap continuum), with single points and forces by B3LYP-D4 in C-PCM water in PySCF, 2 runs (13 to 15 atoms): 151 to 172 s each on 8 vCPUs (AMD EPYC).", "a search by a learned potential (OrbMol-v2, with a cheap continuum and a closed-shell stand-in for the centre), with single points by B3LYP-D4 in C-PCM water in PySCF (12 atoms): 70 s on 8 vCPUs (AMD EPYC).", "a search by a learned potential (OrbMol-v2, with a cheap continuum and a closed-shell stand-in for the centre), with single points and forces by B3LYP-D4 in C-PCM water in PySCF, 2 runs (13 to 15 atoms): 140 to 203 s each on 8 vCPUs (AMD EPYC).", "vibrations by B3LYP-D4 in C-PCM water, in PySCF, 5 runs (2 to 10 atoms): 5 to 221 s each on 4 vCPUs (AMD EPYC).", "def2-TZVPD single points in PySCF, in four functionals in SMD water, and in ωB97M-V also in C-PCM and a vacuum, 7 runs (2 to 10 atoms): 5 to 380 s each on 4 vCPUs (AMD EPYC).", "a search for forms with more bound waters by a learned potential (OrbMol-v2, with a cheap continuum), with single points by B3LYP-D4 in C-PCM water in PySCF, 2 runs (12 to 13 atoms): 40 to 49 s each on 8 vCPUs (AMD EPYC).", "a search of outer waters by a learned potential (OrbMol-v2, with a cheap continuum), 3 runs (42 to 49 atoms): 584 to 681 s each on 32 vCPUs (AMD EPYC, Intel Xeon).", "relaxation with outer waters by B3LYP-D4 in C-PCM water, in PySCF, 6 runs (42 to 49 atoms): 495 to 2,032 s each on 16 vCPUs (AMD EPYC, Intel Xeon).", "a search of outer waters by a learned potential (OrbMol-v2, with a cheap continuum), with a closed-shell stand-in for the centre, 3 runs (42 to 49 atoms): 734 to 1,673 s each on 32 vCPUs (AMD EPYC, Intel Xeon).", "vibrations with outer waters by B3LYP-D4 in C-PCM water, in PySCF, 6 runs (42 to 49 atoms): 1,357 to 1,904 s each on 32 vCPUs (AMD EPYC, Intel Xeon).", "def2-TZVPD single points in PySCF, in three functionals in SMD water, 3 runs (42 to 49 atoms): 779 to 1,359 s each on 16 vCPUs (AMD EPYC).", "relaxation of the likeliest forms by B3LYP-D4 in C-PCM water, in PySCF, 2 runs (13 atoms): 382 to 408 s each on 8 vCPUs (Intel Xeon).", "relaxation by B3LYP-D4 in C-PCM water, in PySCF (2 atoms): 17 s on 4 vCPUs (AMD EPYC)."]}